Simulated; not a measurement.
{"formula": "LiTlRuCl6", "space_group": "P312", "property": "refractive index and optical absorption", "method": {"name": "r²SCAN+rVV10 by independent particles, moved to HSE06's gap, without excitons, local fields, phonons or spin–orbit coupling", "program": "dft", "known_error": "We have no test on magnets, and in our tests on 54 other crystals with direct gaps over 1.2 eV, it missed the refractive index measured below the gap by 3% on average."}, "notes": ["Spin–orbit coupling, which is left out, may change the gap and this spectrum.", "The onsets share the error of HSE06's gap. In our one test on a magnet of a 4d or 5d metal HSE06's gap was about 2 eV wider than the measured one, and in 44 magnetic insulators of 3d metals it missed by 0.7 eV on average.", "The remaining notes are on the crystal's structure and ground state.", "Without a U, the gap in r²SCAN+rVV10 of a compound with moments on an open d shell can be several times too narrow.", "The magnetic orders were compared without spin–orbit coupling, which is strong on Ru, and can change which is lowest.", "r²SCAN+rVV10 can choose the wrong magnetic order, or give one to a crystal that really has none."], "caution": "Some of these results are doubtful; see the notes after them.", "values": {"refractive_index_at_long_wavelengths": 2.28, "electronic_permittivity": 5.19, "refractive_index_at_589_nm": 2.6, "refractive_index_at_589_nm_by_polarisation": {"across c": 2.03, "along c": 3.47}, "birefringence_at_long_wavelengths": 0.018, "birefringence_at_589_nm": 1.435, "abbe_number": null, "onset_of_direct_absorption_at_1_per_μm_eV": 1.51, "onset_above_band_gap_eV": 0.03, "onset_of_direct_absorption_at_10_per_μm_eV": 1.51, "direct_absorption_at_589_nm_per_μm": 16, "efficiency_of_an_ideal_solar_cell_0.5_μm_thick_by_direct_absorption_percent": 25.7}, "structure": {"cell": {"a": 6.333, "c": 6.661}, "sites": [["Li", "1a", 0, 0, 0], ["Tl", "1d", "1/3", "2/3", 0.5], ["Ru", "1e", "2/3", "1/3", 0], ["Cl", "6l", 0.3533, 0.0489, 0.7955]], "relaxed_in": "r²SCAN+rVV10", "starting_structure": "a calculated one from the Alexandria database"}, "ground_state": {"method": "r²SCAN+rVV10", "program": "dft", "energy_above_hull_meV_per_atom": 58, "magnetic_order": "antiferromagnetic"}, "notes_on_the_results": {"notes": ["Every transition is moved up by 1.02 eV, which makes the least direct gap 1.51 eV, as in HSE06. The band gap in HSE06 is 1.48 eV, and without phonons nothing is absorbed between the two.", "The transition across r²SCAN+rVV10's least direct gap is weak: its Kane energy 2|p|²/m is 0.01 eV, as a mean over polarisations (0.02 across c and 0.00 along c). No transition at that point up to 3.0 eV higher has a mean Kane energy of 1 eV. But absorption is strong just above that gap, so the transition across the least direct gap doesn't describe the edge.", "Some polarisation reaches 1 per μm at 1.51 eV, and at 1.65 eV all of them do, a spread of 0.14 eV. By axis, it is first reached at 1.51 eV across c and 1.65 eV along c.", "Up to 9 eV, the mean ε₂, smoothed by 0.1 eV, has 6 peaks, of which the lowest in energy and the most prominent are 4.6 at 2.3 eV, 3.1 at 3.7 eV, 3.5 at 5.1 eV and 5.6 at 6.9 eV.", "Light of 589 nm lies above the direct gap, so the index there is the real part of a complex one, which we haven't tested and which can change fast with the wavelength. The mean index doesn't rise from 656 nm to 486, where it is 2.60 and 1.61, so it has no Abbe number.", "Sunlight (AM1.5G) offers 29.8 mA/cm² above the band gap of 1.48 eV, of which a film 500 nm thick on a mirror, with no reflection at its front, absorbs 23.8. With only the radiative loss of a perfect absorber with that gap, a film's efficiency would be 25.7%. That is as uncertain as the absorption near the edge.", "The shift exceeds the gap that it corrects, so the strength of the absorption near the edge is uncertain. Where that absorption is strong, the index is uncertain too, even at long wavelengths. In a magnet one shift for all transitions is crude, and those within an ion's own shell, which colour many such crystals, are missing. With Tl, spin–orbit coupling could lower the edge by anything from almost nothing to about 1.2 eV, and no value from this spectrum is corrected for that. If p, d or f levels of Tl form a band edge, spin–orbit coupling mixes them, which can brighten a weak or forbidden transition, though not one that parity forbids, and can shrink the spread between polarisations."]}, "run_times": {"this_property": ["HSE06 single point with band energies (18 atoms, 32 k-points, bands at 3 k-points, spin-polarised): 74 s on 16 vCPUs (AMD EPYC).", "r²SCAN+rVV10 single point with independent-particle optics (18 atoms, 96 k-points, 168 bands, k·p interpolation between the k-points, spin-polarised): 2.2 min on 16 vCPUs (Intel Xeon).", "r²SCAN+rVV10 single point with independent-particle optics (18 atoms, 96 k-points, 1 k-point for the optics, 33 empty bands, spin-polarised): 47 s on 16 vCPUs (Intel Xeon).", "Together these used 67 vCPU-minutes."]}}